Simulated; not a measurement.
{"formula": "BaLa2Se4", "space_group": "Cmcm", "property": "band gap", "method": {"name": "HSE06, without phonons or spin–orbit coupling, but for the values that name the coupling", "program": "dft", "known_error": "In our tests on 150 semiconductors to which it gave 1 to 4 eV, HSE06 missed the measured gap by 0.3 eV on average, and was up to about 1 eV too narrow in ionic ones."}, "notes": ["In our tests on 16 gaps under 4 eV, HSE06 with the coupling was 0.2 eV narrower than measured on average, and it can be 1 eV narrower in an ionic crystal.", "Coordinates of k are in the reciprocal axes of the conventional cell."], "caution": "The crystal's structure or ground state is in some doubt; see the notes after the results.", "structure": {"cell": {"a": 4.364, "b": 14.355, "c": 14.494}, "sites": [["Ba", "4c", 0, 0.1124, 0.25], ["La", "8f", 0, 0.3661, 0.0686], ["Se", "4a", 0, 0, 0], ["Se", "4c", 0, 0.4511, 0.25], ["Se", "8f", 0, 0.2688, 0.616]], "relaxed_in": "r²SCAN+rVV10", "starting_structure": "a calculated one from the Alexandria database"}, "values": {"band_gap_eV": 1.99, "gap_type": "indirect", "valence_top_at": "Γ", "conduction_bottom_at": "zone-boundary point k = (0, 1, 0)", "least_direct_gap_eV": 2.16, "least_direct_gap_at": "zone-boundary point k = (0, 1, 0)", "band_gap_with_spin_orbit_eV": 1.92}, "ground_state": {"method": "r²SCAN+rVV10", "program": "dft", "energy_above_hull_meV_per_atom": 39, "band_gap_eV": 1.63, "magnetic_order": "none"}, "notes_on_the_results": {"notes": ["The gap with spin–orbit coupling is HSE06's, less the 0.07 eV that the coupling takes from the gap in r²SCAN on this structure.", "The remaining notes are on the crystal's structure and ground state.", "The crystal lies 39 meV per atom above another structure of this formula, one from the Materials Project in space group I-42d."]}, "run_times": {"this_property": ["HSE06 single point with band energies (14 atoms, 24 k-points, bands at 3 k-points): 33 s on 16 vCPUs (AMD EPYC).", "r²SCAN single point, 2 runs (14 atoms): 16 s (24 k-points) and 24 s (80 k-points) on 4 vCPUs (AMD EPYC).", "r²SCAN single point with band energies (14 atoms, 24 k-points, bands at 60 k-points): 16 s on 16 vCPUs (AMD EPYC).", "r²SCAN single point with band energies (14 atoms, 24 k-points, bands at 11 k-points): 20 s on 4 vCPUs (AMD EPYC).", "r²SCAN+SOC single point with band energies (14 atoms, 24 k-points, with a search for the band edges over many further k-points): 30 s on 16 vCPUs (AMD EPYC).", "Together these used 25 vCPU-minutes.", "Of these, the runs added for a study of the band edges with spin–orbit coupling (methods run: r²SCAN, r²SCAN+SOC) used 16 vCPU-minutes.", "A calculation may also rest on runs that weren't added for it."]}}